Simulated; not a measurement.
{"formula": "Ba2FeS3", "space_group": "Pnma", "property": "magnetic ordering temperature, exchange couplings and magnons", "method": {"name": "r²SCAN linear response, with a classical Monte Carlo", "program": "The DFT code and UppASD 6.0.2"}, "notes": ["These values belong to the calculated collinear order, which may well not be the real one, and another order would have others.", "The spins are turned slightly, with all the electrons free to relax, and the energy is mapped on E = −Σ J e·e over pairs of unit vectors, so a positive J favours parallel spins.", "The model leaves out anisotropy, which can hold a collinear order against a small gain.", "The Curie–Weiss temperature is much rougher than an ordering temperature, and can have the wrong sign where couplings compete.", "A coupling's neighbours are the number of such pairs that an atom of its first site has, on average.", "With the same couplings, quantum spins S would have mean-field and Curie–Weiss temperatures (S + 1)/S times as large as these classical ones.", "An element's sites are numbered as they come in the structure.", "The remaining notes are on the crystal's structure and ground state.", "r²SCAN's large moments can open a gap in a chalcogenide or pnictide of Fe, Co or Ni that is really a metal, as FeSe is, though a real gap may also be over twice as wide.", "r²SCAN+rVV10 can choose the wrong magnetic order, or give one to a crystal that really has none.", "r²SCAN puts the magnetic metals Cr, Fe and Co too low in energy beside many of their compounds, so this crystal's energy above the hull may be too high."], "structure": {"cell": {"a": 12.132, "b": 4.218, "c": 12.316}, "sites": [["Ba", "4c", 0.0109, 0.25, 0.1735], ["Ba", "4c", 0.1737, 0.25, 0.5232], ["Fe", "4c", 0.2562, 0.25, 0.8032], ["S", "4c", 0.1357, 0.25, 0.9474], ["S", "4c", 0.2723, 0.25, 0.2171], ["S", "4c", 0.4394, 0.25, 0.8598]], "relaxed_in": "r²SCAN+rVV10", "starting_structure": "a calculated one from the Open Quantum Materials Database"}, "values": {"neel_temperature_K": null, "mean_field_temperature_K": 147, "curie_weiss_temperature_K": -171, "model_keeps_the_order": false, "magnon_bandwidth_meV": null, "mean_spins_with_what_they_induce_μB": {"Fe": 3.93}, "chief_couplings": [{"pair": "Fe–Fe", "distance_Å": 4.22, "neighbours": 2, "spins": "opposed", "J_meV": -18.5}, {"pair": "Fe–Fe", "distance_Å": 6.51, "neighbours": 4, "spins": "half opposed", "J_meV": -0.6}, {"pair": "Fe–Fe", "distance_Å": 7.5, "neighbours": 4, "spins": "opposed", "J_meV": -0.5}, {"pair": "Fe–Fe", "distance_Å": 8.16, "neighbours": 2, "spins": "half opposed", "J_meV": -1.0}]}, "ground_state": {"method": "r²SCAN+rVV10", "program": "dft", "energy_above_hull_meV_per_atom": 10, "magnetic_order": "antiferromagnetic"}, "notes_on_the_results": {"notes": ["In this calculation it is an insulator. The moments on S1 (0.13 μB) and S3 (0.12 μB) count as induced, and not as spins. Induced moments are by Hirshfeld's partitioning.", "All of one atom's couplings add up to: Fe +38.1 meV. In such a sum each counts as positive where it favours this order. The model fades them out between 7 and 14 Å, and each sum is of the faded ones, though the chief couplings are given whole. In the model, parallel spins lie 41 meV per spin above this order, with the structure held.", "Cooling periodic samples in UppASD finds nothing that counts as another order, but minimising the model's energy in our own scripts finds a coplanar state, such as a spiral, 0.04 meV per spin below this order. That gain is 0.2% of that state's energy. In that state the Fe–Fe pairs at 6.51 Å that are parallel in this order have a mean cosine of −0.03, and the Fe–Fe pairs at 6.51 Å that are opposed in this order have a mean cosine of −0.03.", "In a classical Monte Carlo (UppASD) a sample that wasn't shaped for the lower state orders at 24 K, against 147 K in mean field. Since that state isn't the collinear order that was calculated, only the mean-field figure, which is nearly the same for both, is given as a value. Its couplings of over a twentieth of the strongest join the spins only into chains. The Monte Carlo's figure then rests on what little holds the order together, and on the shape of the sample that was simulated, so it isn't given as a value. Whether and where the real crystal orders would also depend on quantum fluctuations and on the anisotropy, which is left out.", "The response is on a k-mesh of 24 points, with a smearing of 0.05 eV.", "For Cr, Mn, Fe and Ni, r²SCAN's couplings are usually too strong (judging by Alaei et al., arXiv:2504.15764). Classical spins order too low, which partly hides that in the temperature."]}, "run_times": {"this_property": ["r²SCAN single point (48 atoms, 16 k-points, spin-polarised, light settings): 18 s on 16 vCPUs (AMD EPYC).", "r²SCAN single point with exchange couplings (48 atoms, 24 k-points, spin-polarised): 13 min on 60 vCPUs (Intel Xeon).", "UppASD, classical Heisenberg Monte Carlo temperature scan with the model's ground state and spin waves (8 spins and 296 couplings per cell, supercells of some thousands of spins): 2.2 min on 2 vCPUs (AMD EPYC).", "Together these used 13 vCPU-hours."]}}